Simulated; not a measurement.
{"formula": "NaBr", "space_group": "Fm-3m", "property": "relaxed structure and ground state", "method": {"name": "revPBE+D3", "program": "dft", "in_general": "The crystal is relaxed with density functional theory in a plane-wave PAW code, using revPBE+D3, with spin. That is revPBE, a GGA functional, with the D3(BJ) correction for dispersion forces. DFT starts from a learned potential's guess (PET-MAD or PET-OMat) where that lies near the starting structure, and from the starting structure too where the guess goes far. A few collinear magnetic orders are tried wherever a moment survives, and the relaxation keeps the starting symmetry unless such an order lowers it. All this is at 0 K, for perfectly ordered crystals, without zero-point energy, spin–orbit coupling or a Hubbard U."}, "structure": {"cell": {"a": 5.893}, "sites": [["Na", "4a", 0, 0, 0], ["Br", "4b", 0.5, 0.5, 0.5]], "relaxed_in": "revPBE+D3", "starting_structure": "a measured one from the Crystallography Open Database", "before_relaxation": {"space_group": "Fm-3m", "cell": {"a": 5.974}, "sites": [["Na", "4a", 0, 0, 0], ["Br", "4b", 0.5, 0.5, 0.5]]}}, "values": {"volume_Å3_per_atom": 25.58, "density_g_per_cm3": 3.34, "formation_energy_eV_per_atom": -1.672, "band_gap_eV": 4.53, "least_direct_gap_eV": 4.53, "magnetic_order": "none"}, "measured": ["Measured at 305 K: a = 5.974 Å (Deshpande, Acta Crystallographica, 1961; COD 9007464). The relaxed volume is 4.0% smaller."], "notes_on_the_results": {"notes": ["Relaxed NaBr: space group Fm-3m, 2 atoms in the primitive cell, 25.58 Å³ per atom, 3.34 g/cm³", "Neighbours: Na has 6 Br at 2.95 Å [NaBr₆ octahedron]. Br has 6 Na at 2.95 Å.", "Formation energy: −1.672 eV per atom, from bcc Na (space group Im-3m) and solid Br₂ (space group Cmce).", "Magnetism: no moments survive from a start with parallel spins.", "Band gap (revPBE+D3): 4.53 eV, direct, at Γ."]}, "run_times": {"this_calculation": ["revPBE+D3 single point, 2 runs (2 atoms): 1 s (6×6×6 k-mesh, spin-polarised) and 2 s (9×9×9 k-mesh) on 4 vCPUs (Intel Xeon).", "revPBE+D3 relaxation (2 atoms, 6×6×6 k-mesh, 4 steps): 1 s on 4 vCPUs (Intel Xeon).", "revPBE+D3 single point with band energies, 2 runs (2 atoms, 6×6×6 k-mesh): 1 s (bands at 45 k-points) and 2 s (bands at 2 k-points) on 4 vCPUs (Intel Xeon).", "s-dftd3, D3 dispersion energies at several volumes (2 atoms): 1 s on 4 vCPUs (AMD EPYC).", "Together these used 32 vCPU-seconds."]}}